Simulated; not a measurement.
{"formula": "Sc2Mg8Ag", "space_group": "P4/mmm", "property": "electric field gradients and quadrupole couplings", "method": {"name": "r²SCAN", "program": "dft", "known_error": "In our tests on 74 crystals, 83 quadrupole couplings of various elements lay typically 10% from the measured ones, and within 25% four times in five, though small ones can be far off."}, "notes": ["The gradients are for atoms at rest. Vzz is the tensor's principal value of largest size. A coupling is the size of eQVzz/h, for the isotope's tabulated quadrupole moment Q (Stone, IAEA, INDC(NDS)-0833, 2021). A site's number counts its element's sites in the structure's order."], "caution": "Some of these results are doubtful; see the notes after them.", "structure": {"cell": {"a": 4.763, "c": 10.998}, "sites": [["Sc", "2g", 0, 0, 0.3184], ["Mg", "2e", 0, 0.5, 0.5], ["Mg", "2h", 0.5, 0.5, 0.3239], ["Mg", "4i", 0, 0.5, 0.1366], ["Ag", "1a", 0, 0, 0]], "relaxed_in": "r²SCAN", "starting_structure": "a calculated one from the Alexandria database"}, "values": {"sites": {"Sc": {"Vzz_1e21_V_per_m2": -1.11, "asymmetry": 0.0, "Vzz_axis": "along c", "isotope": "45Sc", "quadrupole_coupling_size_MHz": 5.92, "highest_NQR_line_MHz": 1.27}, "Mg1": {"Vzz_1e21_V_per_m2": -0.64, "asymmetry": 0.37, "isotope": "25Mg", "quadrupole_coupling_size_MHz": 3.06, "highest_NQR_line_MHz": 0.895}, "Mg2": {"Vzz_1e21_V_per_m2": 1.37, "asymmetry": 0.0, "isotope": "25Mg", "quadrupole_coupling_size_MHz": 6.57, "highest_NQR_line_MHz": 1.97}, "Mg3": {"Vzz_1e21_V_per_m2": 1.36, "asymmetry": 0.96, "isotope": "25Mg", "quadrupole_coupling_size_MHz": 6.55, "highest_NQR_line_MHz": 1.75}, "Ag": {"Vzz_1e21_V_per_m2": -5.23, "asymmetry": 0.0}}}, "ground_state": {"method": "r²SCAN", "program": "dft", "energy_above_hull_meV_per_atom": 31, "magnetic_order": "none"}, "notes_on_the_results": {"notes": ["At Mg1, Mg2, Mg3 and Ag, a coarser mesh of k-points may change the gradient by up to a quarter, or by 0.04 × 10²¹ V/m² where it is small.", "Where the asymmetry is near 1, Vzz's sign and axis say little."]}, "run_times": {"this_property": ["r²SCAN single point with electric field gradients (11 atoms, 768 k-points): 9 s on 16 vCPUs (AMD EPYC).", "r²SCAN single point with electric field gradients (11 atoms, 384 k-points): 16 s on 4 vCPUs (AMD EPYC).", "Together these used 3.5 vCPU-minutes."]}}